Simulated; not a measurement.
{"material": "amorphous Al₀.₈Sm₀.₂O₁.₅ on 4H-SiC", "family": "amorphous insulators on GaN and silicon carbide", "design": {"channel": "4H-SiC", "host": "Al", "guest": "Sm", "share": 0.2, "nitrogen": 0}, "what": "one cell of amorphous Al₀.₈Sm₀.₂O₁.₅", "formula": "Al37Sm9O69", "method": "Quenched from the melt with the learned potential PET-MAD, which also gave the vibrations, and relaxed with its cell in r²SCAN (our DFT code). The gap with vibrations is from one snapshot, so its difference from the gap at rest is noisy. A gap is at Γ. It passes over one filled level for every 20 anions, and up to as many empty ones that are spread over fewer than ten atoms. Our DFT code is version 0.2.0, and VASP is version 6.6.1, in our patched build r10. PET-MAD gives forces in two ways, as the gradient of its energy and by a quicker direct prediction, which needn't agree with it. This cell was quenched with the gradient, and the glasses in the method's own check against measurements with the direct forces. The optical permittivity is from r²SCAN in VASP.", "check_against_measurements": {"summary": "Barriers for holes were compared with 18 photoemission values from three groups, mostly of simple oxides on GaN. A change of insulator within one group's values was 0.63 eV off, against 1.03 eV for predicting no change, but among the metal oxides alone it was hardly better than predicting no change. Barriers for electrons failed the same check (1.6 eV off, no better than no change), and oxynitrides, the interface's own dipole and the other properties are unchecked.", "properties": {"barrier for holes": {"bar": "missed, with an error in a change of 0.63 eV, where 0.5 was allowed and predicting no change gives 1.03", "least_change_taken_as_resolved": "0.65 eV"}}, "failed": {"barrier for electrons": "an error in a change of 1.63 eV, against a bar of 0.50 and 1.60 for predicting no change"}}, "known_limit": "Against 12 measured cases on GaN and SiC, ten of this method's conduction edges were within about 0.8 eV, as often high as low. MgO's was about 3 eV too low, and that of an oxide of Al and Ti 1.5 eV too high. So a change in the barrier for electrons between insulators was no better than predicting none. Where our DFT code holds a lanthanide's 4f shell in the core, it uses pslibrary's PAW files with an added f projector. That projector was set by agreement with VASP, so a repeat in VASP isn't wholly independent.", "caveats": ["The learned potential treated Sm as Y. DFT has Sm with its 4f shell in the core, so the edges leave out any 4f levels.", "By our own rule, a cell is partly crystallised if its cations' strongest Bragg peak is over half a perfect crystal's. Glassy ones have 0.15 to 0.4 of it, and some lie between.", "The hybrid's gaps of these glasses can miss those of real films by about 2 eV either way. Silica's is 9.9 eV against a measured 8.9 (Afanas'ev and Stesmans, 2000), and MgO's barriers on GaN are 2.3 eV for holes and 0.1 for electrons, against a measured 1.2 and 2.8 (Supardan and colleagues, 2019)."], "quench_ps": 13.8, "partly_crystallised": false, "density_g_cm3": 4.053, "optical_permittivity_zz": 2.98, "gap_ev": {"r2scan": 4.326, "hse06": 5.362, "dielectric_dependent_pbe0": 6.929, "dielectric_dependent_pbe0_with_vibrations": 6.74}, "cations": {"Al": {"anions_around": 4.405, "median_bond_angstrom": 1.798}, "Sm": {"anions_around": 6.889, "median_bond_angstrom": 2.394}}, "largest_force_left_ev_angstrom": 0.055, "structure_from_learned_potential": {"lattice_angstrom": [[11.17, 0.0, 0.0], [0.0, 11.17, 0.0], [0.0, 0.0, 11.17]], "sites_fractional": [["O", 0.303, 0.818, 0.3458], ["O", 0.9468, 0.7002, 0.9385], ["O", 0.623, 0.8082, 0.073], ["O", 0.4388, 0.3328, 0.1687], ["Al", 0.9563, 0.6411, 0.798], ["Al", 0.6842, 0.6084, 0.8009], ["Al", 0.7512, 0.243, 0.9144], ["Al", 0.5431, 0.7003, 0.2793], ["O", 0.2973, 0.4544, 0.3544], ["Sm", 0.9914, 0.9576, 0.5713], ["O", 0.6806, 0.6233, 0.2855], ["Al", 0.6966, 0.4739, 0.348], ["Sm", 0.2413, 0.0019, 0.3483], ["O", 0.8554, 0.3265, 0.8239], ["Al", 0.5112, 0.3594, 0.0257], ["Al", 0.5263, 0.1049, 0.8566], ["Al", 0.2451, 0.4432, 0.6079], ["O", 0.4579, 0.6564, 0.4116], ["O", 0.0661, 0.0589, 0.9867], ["Al", 0.5996, 0.9124, 0.435], ["O", 0.8473, 0.8824, 0.703], ["Al", 0.9054, 0.0672, 0.0316], ["O", 0.1719, 0.2904, 0.1535], ["Al", 0.0173, 0.7859, 0.2933], ["O", 0.2825, 0.0829, 0.9153], ["O", 0.8221, 0.6213, 0.7167], ["Al", 0.0653, 0.2831, 0.4817], ["Sm", 0.2648, 0.7079, 0.1762], ["O", 0.2983, 0.0555, 0.5347], ["O", 0.6744, 0.3553, 0.0182], ["O", 0.9881, 0.1148, 0.1809], ["O", 0.0917, 0.141, 0.4162], ["O", 0.6325, 0.975, 0.8176], ["Al", 0.993, 0.3747, 0.9053], ["O", 0.183, 0.8997, 0.8163], ["O", 0.4559, 0.1274, 0.7145], ["O", 0.6323, 0.0659, 0.4451], ["O", 0.0553, 0.7061, 0.7004], ["O", 0.0439, 0.9296, 0.3532], ["Al", 0.1392, 0.0973, 0.8452], ["Al", 0.3228, 0.9224, 0.9052], ["Al", 0.318, 0.2059, 0.4953], ["O", 0.8578, 0.0982, 0.8724], ["Sm", 0.0732, 0.8461, 0.9798], ["O", 0.2091, 0.3013, 0.5532], ["O", 0.5525, 0.4274, 0.3786], ["O", 0.8649, 0.0732, 0.4287], ["O", 0.8682, 0.7499, 0.2721], ["Al", 0.5486, 0.8409, 0.8058], ["O", 0.2608, 0.0667, 0.1551], ["Al", 0.9459, 0.1949, 0.739], ["Al", 0.4294, 0.5007, 0.4327], ["Sm", 0.5433, 0.2256, 0.3253], ["O", 0.8198, 0.1062, 0.6545], ["O", 0.6397, 0.2098, 0.8148], ["O", 0.2328, 0.6613, 0.8401], ["O", 0.4608, 0.6552, 0.1542], ["O", 0.4842, 0.7241, 0.8873], ["Al", 0.2028, 0.774, 0.7157], ["Al", 0.0685, 0.6928, 0.538], ["O", 0.7975, 0.1812, 0.0617], ["Al", 0.7965, 0.6905, 0.3993], ["O", 0.6197, 0.4856, 0.7283], ["Al", 0.3688, 0.7713, 0.4862], ["O", 0.7008, 0.7969, 0.4834], ["O", 0.1507, 0.8358, 0.5618], ["O", 0.0872, 0.7846, 0.1576], ["O", 0.8832, 0.9145, 0.0446], ["Al", 0.1368, 0.5172, 0.3673], ["O", 0.0647, 0.2445, 0.8493], ["O", 0.0467, 0.3887, 0.3686], ["O", 0.4015, 0.4706, 0.5844], ["Al", 0.7553, 0.1415, 0.5153], ["Al", 0.3005, 0.3311, 0.2453], ["O", 0.2761, 0.8326, 0.0276], ["O", 0.692, 0.6194, 0.9566], ["Al", 0.7789, 0.7634, 0.6272], ["O", 0.1275, 0.4461, 0.9778], ["O", 0.324, 0.2033, 0.3372], ["O", 0.4659, 0.2436, 0.5041], ["O", 0.4701, 0.8939, 0.5272], ["Al", 0.4082, 0.0017, 0.6338], ["Al", 0.1672, 0.521, 0.8502], ["Sm", 0.8253, 0.4279, 0.6266], ["Al", 0.7793, 0.0069, 0.7708], ["Al", 0.7927, 0.3272, 0.1232], ["Al", 0.3897, 0.1048, 0.0606], ["O", 0.6408, 0.7439, 0.7196], ["O", 0.1456, 0.5427, 0.5373], ["O", 0.9095, 0.7399, 0.5185], ["Sm", 0.5465, 0.3064, 0.6624], ["Al", 0.084, 0.4217, 0.1249], ["O", 0.0144, 0.4953, 0.7974], ["O", 0.964, 0.2915, 0.6031], ["Al", 0.5385, 0.6447, 0.0122], ["O", 0.4725, 0.4993, 0.9605], ["O", 0.4681, 0.2138, 0.9694], ["O", 0.468, 0.9798, 0.9838], ["O", 0.055, 0.0752, 0.7103], ["O", 0.7406, 0.3474, 0.2663], ["Al", 0.5464, 0.93, 0.1331], ["Sm", 0.4119, 0.5814, 0.7672], ["O", 0.5042, 0.0749, 0.1835], ["O", 0.7914, 0.5363, 0.4598], ["O", 0.4081, 0.9054, 0.7627], ["Al", 0.1302, 0.14, 0.1128], ["O", 0.266, 0.4415, 0.7618], ["O", 0.3304, 0.7122, 0.6291], ["Al", 0.9791, 0.0732, 0.3291], ["Sm", 0.8056, 0.7426, 0.0784], ["O", 0.7079, 0.2903, 0.5457], ["O", 0.0871, 0.6731, 0.3779], ["O", 0.559, 0.8606, 0.2886], ["O", 0.1504, 0.5361, 0.2038], ["O", 0.9349, 0.3842, 0.0695]]}, "structure_after_r2scan": {"lattice_angstrom": [[11.658, 0.166, 0.18], [0.166, 11.13, -0.017], [0.18, -0.017, 10.918]], "sites_fractional": [["O", 0.3097, 0.8137, 0.3429], ["O", 0.9329, 0.6886, 0.9385], ["O", 0.6341, 0.8451, 0.0273], ["O", 0.4293, 0.2929, 0.1677], ["Al", 0.945, 0.6401, 0.791], ["Al", 0.6732, 0.6171, 0.806], ["Al", 0.7544, 0.24, 0.9182], ["Al", 0.5486, 0.6925, 0.2828], ["O", 0.3015, 0.4531, 0.3454], ["Sm", 0.9739, 0.9603, 0.5594], ["O", 0.6869, 0.6272, 0.2813], ["Al", 0.6985, 0.4799, 0.3482], ["Sm", 0.2269, 0.9995, 0.3569], ["O", 0.8548, 0.3316, 0.8331], ["Al", 0.5139, 0.3373, 0.0287], ["Al", 0.5426, 0.1197, 0.8381], ["Al", 0.2448, 0.4432, 0.6051], ["O", 0.462, 0.6536, 0.4141], ["O", 0.064, 0.0413, 0.9716], ["Al", 0.6036, 0.9087, 0.4362], ["O", 0.8441, 0.8824, 0.7124], ["Al", 0.9197, 0.0672, 0.0346], ["O", 0.1805, 0.286, 0.1371], ["Al", 0.0125, 0.7821, 0.2837], ["O", 0.2604, 0.0985, 0.9276], ["O", 0.8121, 0.6212, 0.7206], ["Al", 0.072, 0.2759, 0.4923], ["Sm", 0.2675, 0.7022, 0.1689], ["O", 0.3071, 0.0514, 0.5508], ["O", 0.6696, 0.3396, 0.0352], ["O", 0.0151, 0.1199, 0.1679], ["O", 0.0732, 0.1283, 0.4331], ["O", 0.6378, 0.9929, 0.8346], ["Al", 0.9904, 0.3775, 0.903], ["O", 0.1982, 0.9196, 0.8015], ["O", 0.4711, 0.132, 0.7003], ["O", 0.6364, 0.0597, 0.4526], ["O", 0.0456, 0.7192, 0.7051], ["O", 0.0324, 0.9285, 0.3402], ["Al", 0.1364, 0.0847, 0.8309], ["Al", 0.3204, 0.9392, 0.9181], ["Al", 0.3209, 0.2008, 0.5032], ["O", 0.8564, 0.1036, 0.8694], ["Sm", 0.0713, 0.8308, 0.9629], ["O", 0.2092, 0.2966, 0.5657], ["O", 0.5564, 0.4376, 0.3668], ["O", 0.8544, 0.0891, 0.3993], ["O", 0.8691, 0.7486, 0.2743], ["Al", 0.5617, 0.8516, 0.87], ["O", 0.2746, 0.0663, 0.1602], ["Al", 0.9453, 0.1929, 0.7452], ["Al", 0.4266, 0.4971, 0.4214], ["Sm", 0.5741, 0.2276, 0.324], ["O", 0.816, 0.1039, 0.6477], ["O", 0.6461, 0.2307, 0.81], ["O", 0.2123, 0.6726, 0.836], ["O", 0.4758, 0.6544, 0.1539], ["O", 0.4884, 0.7097, 0.8997], ["Al", 0.1916, 0.789, 0.7042], ["Al", 0.0618, 0.6955, 0.5365], ["O", 0.8129, 0.1825, 0.0675], ["Al", 0.8003, 0.6915, 0.4046], ["O", 0.6078, 0.5051, 0.7216], ["Al", 0.3772, 0.7759, 0.4808], ["O", 0.7022, 0.7963, 0.4917], ["O", 0.1365, 0.8385, 0.5522], ["O", 0.0869, 0.768, 0.1485], ["O", 0.8887, 0.9161, 0.0518], ["Al", 0.1386, 0.5159, 0.366], ["O", 0.0576, 0.2401, 0.8506], ["O", 0.0613, 0.3839, 0.3788], ["O", 0.3942, 0.4743, 0.5772], ["Al", 0.7546, 0.1396, 0.5084], ["Al", 0.2907, 0.3164, 0.2465], ["O", 0.2636, 0.8308, 0.0185], ["O", 0.683, 0.6034, 0.9659], ["Al", 0.7728, 0.7681, 0.6399], ["O", 0.1153, 0.4519, 0.9691], ["O", 0.2878, 0.198, 0.3503], ["O", 0.4574, 0.2546, 0.4856], ["O", 0.4755, 0.891, 0.5258], ["Al", 0.4175, 0.9944, 0.6453], ["Al", 0.1541, 0.5291, 0.8404], ["Sm", 0.8205, 0.4242, 0.6283], ["Al", 0.7781, 0.0108, 0.7746], ["Al", 0.8016, 0.3284, 0.1265], ["Al", 0.4112, 0.1122, 0.0934], ["O", 0.6475, 0.7655, 0.749], ["O", 0.1511, 0.5492, 0.5381], ["O", 0.9046, 0.7356, 0.5238], ["Sm", 0.5416, 0.3228, 0.6503], ["Al", 0.0866, 0.4146, 0.1206], ["O", 0.0108, 0.4958, 0.7839], ["O", 0.9625, 0.2881, 0.6081], ["Al", 0.5342, 0.6071, 0.0112], ["O", 0.4675, 0.4741, 0.9681], ["O", 0.4783, 0.1942, 0.967], ["O", 0.4455, 0.965, 0.0193], ["O", 0.0448, 0.0709, 0.7048], ["O", 0.7501, 0.3508, 0.2731], ["Al", 0.5498, 0.9274, 0.1341], ["Sm", 0.4006, 0.5999, 0.7607], ["O", 0.5285, 0.0738, 0.1948], ["O", 0.7875, 0.5384, 0.46], ["O", 0.4293, 0.9197, 0.7914], ["Al", 0.1585, 0.1297, 0.0776], ["O", 0.2631, 0.4521, 0.7613], ["O", 0.3245, 0.7362, 0.6271], ["Al", 0.9803, 0.08, 0.3162], ["Sm", 0.7981, 0.7451, 0.0789], ["O", 0.7015, 0.29, 0.5293], ["O", 0.0797, 0.6707, 0.3744], ["O", 0.5723, 0.8514, 0.2834], ["O", 0.1513, 0.5265, 0.2008], ["O", 0.937, 0.3875, 0.0738]]}, "run_times": ["r²SCAN and HSE06 on the channel's crystal in our DFT code (8 atoms): 8 s on 16 vCPUs (Intel Xeon).", "melt and quench of the insulator on the channel with PET-MAD, 10 runs (290 atoms): 529 to 1,495 s each on 16 vCPUs (AMD EPYC, Intel Xeon).", "r²SCAN relaxation of the stack in our DFT code, 10 runs (386 atoms): 174 to 609 s each on 16 vCPUs (Intel Xeon).", "melt, quench and vibrations of the glass with PET-MAD, on its energy's gradient, 6 runs (115 atoms): 4,555 to 4,854 s each on 4 vCPUs (AMD EPYC).", "r²SCAN relaxation of the glass in our DFT code, 6 runs (115 atoms): 81 to 290 s each on 16 vCPUs (AMD EPYC, Intel Xeon).", "levels of the glass in our DFT code, once with HSE06 and twice with dielectric-dependent PBE0, 6 runs (115 atoms): 168 to 233 s each on 16 vCPUs (AMD EPYC)."]}